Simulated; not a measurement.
{"formula": "In8Sn3Bi2", "space_group": "C2/m", "property": "orbital make-up of the electronic states", "method": {"name": "r²SCAN, with Löwdin's projections of the states", "program": "our DFT code", "known_error": "In our tests on 61 crystals, our DFT code and VASP agreed within 0.05 eV on a centre and 1 point on a share nine times in ten, but another choice of orbitals often changes a share by 10 to 60% of itself, and typically moves a centre by 0.1 eV, or by 0.3 for an early metal's d and 0.7 for a metal's p."}, "notes": ["Our DFT code projects the states on free atoms' orbitals, made orthogonal by Löwdin's method, and our own script averages over energy, so counts and shares are approximate.", "A shell's centre is the mean energy of the middle 80% of its filled states, over all its element's atoms, and its marks are the means around their 10% and 90% points. Its count includes its share of the bonds, so a formally empty shell has one too.", "Energies are from the Fermi level, and states are counted down to −17 eV. A shell may have gaps between its marks, so its centre is a mean and needn't be a level. Weight in a distant band can pull a mark far out, and the centre too.", "Densities of states are of both spins, and are converged to about 5%, except beside narrow peaks and in dips. Those at the Fermi level are averaged over about 0.1 eV, so beside a steep edge they take in its tail.", "The rest of the states lies in shells that aren't named, such as most elements' outer s, or in no orbital, as between the atoms.", "These states are calculated without spin–orbit coupling, which would split Bi 6p, In 5p and Sn 5p.", "The remaining notes are on the crystal's structure and ground state.", "r²SCAN puts grey tin, the reference for Sn, about 0.1 eV per atom too far below white tin, the metal (against the real difference in Mehl et al., arXiv:2010.07168). So a metal's formation energy can be about 0.1 eV too high for each Sn atom, as our fit to measured intermetallics also finds, with a wide scatter. That changes its energy above the hull only where elemental Sn is a competing phase."], "values": {"filled_shells": {"In 5s": {"electrons_per_atom": 1.4, "centre_eV": -4.68, "lower_mark_eV": -8.1, "upper_mark_eV": -1.1}, "In 5p": {"electrons_per_atom": 1.7, "centre_eV": null, "lower_mark_eV": null, "upper_mark_eV": -0.6}, "Sn 5s": {"electrons_per_atom": 1.6, "centre_eV": -6.59, "lower_mark_eV": -9.6, "upper_mark_eV": -2.1}, "Sn 5p": {"electrons_per_atom": 2.3, "centre_eV": -3.0, "lower_mark_eV": -7.5, "upper_mark_eV": -0.5}, "Bi 6s": {"electrons_per_atom": 1.7, "centre_eV": -10.74, "lower_mark_eV": -11.7, "upper_mark_eV": -4.7}, "Bi 6p": {"electrons_per_atom": 3.2, "centre_eV": -2.69, "lower_mark_eV": -6.1, "upper_mark_eV": -0.6}}, "states_at_the_fermi_level_per_eV_per_atom": 0.47, "mean_states_per_eV_per_atom_in_ranges_from_the_fermi_level": {"−1.5 to 0 eV": 0.49, "−0.3 to 0 eV": 0.46, "0 to 0.3 eV": 0.45, "0 to 1.5 eV": 0.47}, "shares_at_the_fermi_level_percent": {"In 5p": 37, "Sn 5p": 22, "In 5s": 17, "Bi 6p": 15, "Sn 5s": 4, "Bi 6s": 1, "the rest": 3}, "states_at_the_fermi_level_per_eV_per_atom_of_its_element": {"In 5s": 0.13, "In 5p": 0.29, "Sn 5s": 0.079, "Sn 5p": 0.46, "Bi 6s": 0.044, "Bi 6p": 0.47}}, "structure": {"cell": {"a": 18.754, "b": 6.376, "c": 6.338, "beta": 101.32}, "sites": [["In", "4i", 0.1456, 0, 0.8008], ["In", "4i", 0.4259, 0, 0.0704], ["In", "8j", 0.1463, 0.2567, 0.353], ["Sn", "2a", 0, 0, 0], ["Sn", "4h", 0, 0.2508, 0.5], ["Bi", "4i", 0.2712, 0, 0.2224]], "relaxed_in": "r²SCAN", "starting_structure": "a calculated one from the Alexandria database"}, "ground_state": {"method": "r²SCAN", "program": "our DFT code", "energy_above_hull_meV_per_atom": 99, "magnetic_order": "none"}, "notes_on_the_results": {"notes": ["Part of In 5p lies far down, among the s bands, which pull its lower mark down to −9.4 eV, and can pull its centre too, which comes out at −3.59 eV, so neither is given as a value.", "Within 1.5 eV of the Fermi level the density of states, per eV and atom and averaged over about 0.1 eV, is highest (0.54) at −1.00 eV. Within 1.5 eV of the Fermi level it is lowest (0.43) at +0.75 eV."]}, "run_times": {"this_property": ["Our DFT code, r²SCAN single point with density of states (13 atoms, 6×6×6 k-mesh, 11×11×11 k-mesh for the density of states): 59 s on 16 vCPUs (AMD EPYC)."]}}